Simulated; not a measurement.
{"property": "binding of a point defect to a dislocation", "host": "CdTe", "host_structure": "zinc-blende", "dislocation": "30° Shockley partial", "burgers_vector": "1/6⟨112⟩, 2.68 Å long", "line": "⟨110⟩", "glide_plane": "{111}", "core": "Te core", "form": "another bonding, which relaxed from the start 'glide set, with its core atoms paired along the line'", "defect": "Al in place of Cd", "series": ["Substitutes for Cd, and its vacancy, at the 30° Shockley partial (Te core) in CdTe, by defect", "Al in place of Cd at the dislocations of CdTe, by dislocation"], "definition": "The defect's energy in the perfect crystal less that at its best place found at the core, each over the same cell without it, so that a positive value means attraction. The defect is defined by the atoms added and removed, and may take any shape. The main value has the Fermi level 57% of the way up each method's own gap, which is about as near to the middle as the clean cores stay neutral in HSE06, and on each side the charge that HSE06 makes stable there, among those found. The cores' own bands keep their filling.", "cell": "A periodic cell of 576 atoms, 18.5 Å long along the line, has two straight dislocations of opposite sign, joined by a ribbon of intrinsic stacking fault. Each lies 22 Å from the nearest other, and the cell was strained to cancel its mean stress, except along the line. The two cores are chemically unlike, and can carry opposite charges, which shifts each one's electrostatic potential. One dislocation takes the defect.", "method": "Plane-wave PAW DFT in our DFT code, at 0 K, with no vibrations or spin–orbit coupling. Every run has a cutoff of 330 eV (the middle of its fade, and below the program's default for many elements), with our DFT code's larger frozen core for Cd and Te, and Gaussian smearing of 0.01 eV. r²SCAN relaxed the structures, at its own lattice. The values in HSE06 and a dielectric-dependent r²SCAN hybrid (13.3% exact exchange, which is 1/ε∞ in r²SCAN) are single points on those. Each supercell's energy follows our DFT code's search for lower electronic states, magnetic ones included. The reference is a perfect supercell of 576 atoms with the same length along the line. Forces are under 0.02 eV/Å, at the k-point (¼, ¼, ¼). Charged cells have Kumagai and Oba's correction, with r²SCAN's static permittivity (a mean of 10.7), and the two cells are aligned by the potential at the atoms farthest from the cores. A charge counts only where our own test finds its carriers bound to the defect, and not spread through the cell or along a core. A carrier that only a hybrid's own relaxation would trap is missed.", "search": "At the core the learned potential PET-MAD made 62 relaxations, from unlike sites and from random leaps. At each charge of the main search another learned potential relaxed 42 starts. DFT relaxed 16 structures: the lowest of those and some sites picked for their strain or bonding, and at other charges its own lowest and some with a bond opened. The perfect crystal was searched likewise, with 3 in DFT.", "known_errors": "This kind of calculation missed its small check against measurements. In Si, r²SCAN binds neutral O 44% and neutral B 90% more strongly than measured, and neutral Au 53% more weakly, though measurements average over sites. A weaker check of sites, mostly against images of nitride alloys, passed with 9 of 10: in eight cases in GaN, AlN and diamond (four from one experiment) r²SCAN puts the solute on the observed side of the core, as its size alone would, and in GaN it picks the dislocation that gathers more Al, but not the one that gathers more Mg. Binding energies in other hosts, and the charge levels, are unchecked. In 15 repeats, a cell with 1.8 times the atoms changed r²SCAN's binding by 0.025 eV (3%) on average, and by up to 0.08 eV (20%) for a charged dopant in GaAs. In 5, a longer line changed it by 0.016 eV (1%) on average. In 29 random cases, two searches from different seeds, one twice as wide and neither with exchanges of atoms, gave main values within 0.05 eV in 25. For a vacancy and an interstitial in SiC they differed by 0.6 and 0.7 eV (19 and 66%). In 6 cases the energy at some charge differed by over 0.1 eV, so the other charges and the levels are less sure. On 67 bindings in 14 semiconductors, r²SCAN in VASP differed by 0.024 eV (2%) on average, and at most by 0.18 eV (43%), for Cu in InP. That leaves out five in which VASP ended in another spin state, and those in which it gave no value. In 58 tests of r²SCAN, PBEsol and RPBE on small cells, these settings gave forces within 0.5% of those at 600 eV with the default cores.", "doubts": ["A charged defect's binding here includes the electrostatic potential of a charged line, which depends on the distance to the other core, and in a real crystal on its screening."], "charge": {"at_the_core": 1, "in_the_perfect_crystal": 1}, "binding_energy_eV": {"r²SCAN": 0.51, "HSE06": 0.54, "dielectric-dependent r²SCAN hybrid": 0.55}, "agreement": "All find attraction. They span 0.04 eV, or 8% of their mean size.", "by_charge": {"+2": {"r²SCAN at the core": "4 Te at 2.59–2.69 Å, 1.0 μB, but not stable while the clean core is neutral, so the core itself may hold these carriers", "r²SCAN in the perfect crystal": "not calculated"}, "+1": {"r²SCAN at the core": "4 Te at 2.59–2.69 Å, 0.0 μB", "r²SCAN in the perfect crystal": "4 Te at 2.66–2.67 Å, 0.0 μB", "binding_eV": {"r²SCAN": 0.51, "HSE06": 0.54}}, "0": {"r²SCAN at the core": "leaves electrons in a band", "r²SCAN in the perfect crystal": "leaves electrons in a band"}, "−1": {"r²SCAN at the core": "leaves electrons in a band", "r²SCAN in the perfect crystal": "leaves electrons in a band"}}, "charge_levels": {"about": "Transitions between the charges that count, in eV above the perfect crystal's valence edge, so with no shallow, hydrogen-like ones. HSE06 has only the charges that r²SCAN makes stable in or near its gap, at the core or in the crystal. The core's are given only within the window in which the clean core stays neutral, as judged by the clean array's bands and by opening or forming a bond to trap two carriers, with like trials of one. Here it's narrowed by a deeper trap, which separate runs found by relaxing a guest's charged form without the guest.", "r²SCAN": {"crystal's_gap": 1.17, "in_the_perfect_crystal": "none found", "window": [0.55, 1.12], "at_the_core": "none found", "binding_eV_with_the_Fermi_level_at_the_window's_ends": [0.51, 0.51]}, "HSE06": {"crystal's_gap": 1.52, "in_the_perfect_crystal": "none found", "window": [0.86, 1.46], "at_the_core": "none found", "binding_eV_with_the_Fermi_level_at_the_window's_ends": [0.54, 0.54]}}, "by_place": {"about": "r²SCAN's binding at each unlike place that it relaxed, with the charge +1 there and in the perfect crystal.", "columns": ["x from the core's middle (Å)", "y", "the clean site's volume (% over the crystal's)", "nearest atoms", "binding (eV)"], "rows": [[1.8, -3.2, -1.9, "4 Te at 2.59–2.69 Å", 0.51], [1.8, -3.2, -0.9, "4 Te at 2.58–2.70 Å", 0.5], [-4.6, 0.6, -1.1, "4 Te at 2.59–2.71 Å", 0.46], [-0.8, 0.5, -3.2, "4 Te at 2.61–2.73 Å", 0.43], [0.3, 0.5, -3.4, "4 Te at 2.61–2.73 Å", 0.43], [2.5, 4.3, 3.2, "4 Te at 2.66–2.70 Å", 0.05], [12.6, -10.8, 0.0, "4 Te at 2.66–2.67 Å", 0.0, "between the dislocations"]]}, "structures_in_r²SCAN": {"about": "Of the main states. Atoms are given in Å from the guest, with z along the line, and at the core y normal to {111}. The crystal's nearest neighbours are 2.84 Å apart. A Löwdin charge depends on its basis, and suits only a comparison of the two places.", "clean_core": {"period_ang": 9.27, "in_9.27_ang_of_line": {"rings_of_3_4_5_or_7_atoms": {"4": 1}, "atoms_without_their_four_usual_neighbours": {"Te bonded to 3 Cd": 2}}, "shortest_and_longest_bonds_ang": {"Cd–Te": [2.76, 2.94]}, "least_and_greatest_bond_angle_deg": [84, 134]}, "at_the_core": {"ang_from_the_core's_middle": 3.7, "side": "the extra half-plane's (compressed)", "clean_site's_Voronoi_volume_percent_over_the_crystal's": -1.9, "clean_site's_neighbours": {"Te": 4}, "electron's_potential_energy_at_the_clean_site_over_the_far_atoms'_eV": 0.46, "nearest_atoms": "4 Te at 2.59–2.69 Å", "ang_off_its_site": 0.13, "host_atoms_that_moved_over_0.3_bonds": 0, "Lowdin_charge_e": 0.23, "moment_added_to_the_cell_muB": 0.0, "charge_correction_eV": 0.06, "atoms": ["Al 0.00 0.00 0.00", "Te -0.15 2.54 -0.53", "Te 1.26 -0.88 2.17", "Te -2.50 -0.88 0.29", "Te 1.21 -0.90 -2.23", "Cd -1.51 3.66 1.66", "Cd -3.95 0.20 -2.01", "Cd 2.41 3.71 -0.42", "Cd 3.96 0.09 2.07", "Cd -2.61 -3.73 0.24", "Cd 1.34 -3.75 2.29", "Cd 1.34 -3.75 -2.29", "Cd -0.07 0.12 4.60", "Cd 3.91 0.07 -2.51", "Cd -0.08 0.13 -4.66", "Cd -3.90 0.10 2.69", "Te -3.80 2.92 -1.46", "Te -0.16 2.88 4.15"]}, "in_the_perfect_crystal": {"nearest_atoms": "4 Te at 2.66–2.67 Å", "ang_off_its_site": 0.0, "host_atoms_that_moved_over_0.3_bonds": 0, "Lowdin_charge_e": 0.26, "moment_added_to_the_cell_muB": 0.0, "charge_correction_eV": 0.06, "atoms": ["Al 0.00 0.00 0.00", "Te -2.51 -0.89 0.00", "Te 0.00 2.66 0.00", "Te 1.25 -0.89 -2.18", "Te 1.25 -0.89 2.18", "Cd 4.02 0.03 -2.28", "Cd -1.35 3.75 -2.34", "Cd -3.98 0.02 -2.34", "Cd 1.32 -3.79 2.28", "Cd 1.32 -3.80 -2.28", "Cd 4.02 0.03 2.28", "Cd -2.63 -3.80 0.00", "Cd -1.35 3.75 2.34", "Cd -3.98 0.02 2.34", "Cd 2.70 3.75 0.00", "Cd -0.03 0.02 -4.63", "Cd -0.03 0.02 4.63"]}}, "run_times": ["r²SCAN relaxation of the host alone in the dipole's cell, with a search for lower electronic states, in our DFT code (576 atoms): 81 s on one H200.", "a search of a defect's sites and shapes, with the learned potential PET-MAD, 2 runs (576 atoms): 157 to 222 s each on 16 vCPUs (AMD EPYC).", "r²SCAN relaxation of the defect in the dipole's cell, with a search for lower electronic states, in our DFT code, 16 runs (576 atoms): 70 to 168 s each on one H100.", "relaxations with a learned potential, and not DFT, 7 runs (576 atoms): 4 to 8 s each on one shared H100.", "HSE06 single point of the defect in the dipole's cell, with a search for lower electronic states, in our DFT code, 2 runs (576 atoms): 161 s each on one H100.", "HSE06 single point of the host alone in the dipole's cell, with a search for lower electronic states, in our DFT code (576 atoms): 143 s on one H200.", "r²SCAN relaxation of carriers that the clean core traps, in the dipole's cell, with a search for lower electronic states, in our DFT code, 7 runs (576 atoms): 87 to 180 s each on one H100.", "HSE06 single point of carriers that the clean core traps, in the dipole's cell, with a search for lower electronic states, in our DFT code, 3 runs (576 atoms): 159 to 165 s each on one H100.", "r²SCAN relaxation of the host after the guest has left, in the dipole's cell, with a search for lower electronic states, in our DFT code (576 atoms): 116 s on one H100.", "dielectric-dependent r²SCAN hybrid single point of the defect in the dipole's cell, with a search for lower electronic states, in our DFT code (576 atoms): 228 s on one H100.", "dielectric-dependent r²SCAN hybrid single point of the host alone in the dipole's cell, with a search for lower electronic states, in our DFT code (576 atoms): 204 s on one H200.", "r²SCAN relaxation of the host alone in the perfect supercell, with a search for lower electronic states, in our DFT code (576 atoms): 61 s on one H100.", "r²SCAN relaxation of the defect in the perfect supercell, with a search for lower electronic states, in our DFT code, 3 runs (576 atoms): 71 to 90 s each on one H100.", "HSE06 single point of the defect in the perfect supercell, with a search for lower electronic states, in our DFT code (576 atoms): 157 s on one H100.", "HSE06 single point of the host alone in the perfect supercell, with a search for lower electronic states, in our DFT code (576 atoms): 135 s on one H200.", "dielectric-dependent r²SCAN hybrid single point of the defect in the perfect supercell, with a search for lower electronic states, in our DFT code (576 atoms): 229 s on one H100.", "dielectric-dependent r²SCAN hybrid single point of the host alone in the perfect supercell, with a search for lower electronic states, in our DFT code (576 atoms): 201 s on one H200."]}